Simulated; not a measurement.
{"formula": "CaMnPa2O8", "space_group": "Cmmm", "property": "refractive index and optical absorption", "method": {"name": "r²SCAN by independent particles, moved to HSE06's gap, without excitons, local fields, phonons or spin–orbit coupling", "program": "dft", "known_error": "We have no test on magnets, and in our tests on 54 other crystals with direct gaps over 1.2 eV, it missed the refractive index measured below the gap by 3% on average."}, "notes": ["In a magnet one shift for all transitions is crude, and those within an ion's own shell, which colour many such crystals, are missing. If p, d or f levels of Pa form a band edge, spin–orbit coupling mixes them, which can brighten a weak or forbidden transition, though not one that parity forbids, and can shrink the spread between polarisations. r²SCAN misplaces the f levels of Pa, so the transitions from or to them are unreliable.", "Spin–orbit coupling, which is left out, narrows the band gap by an estimated 0.06 eV, and may move the onsets by as much.", "The onsets share the error of HSE06's gap. In our tests on 44 magnetic insulators of 3d metals, HSE06 missed the measured gap, mostly an edge of absorption, by 0.7 eV on average, and was usually too wide.", "The remaining notes are on the crystal's structure and ground state.", "Few compounds of Pa have been made, so a missing competing phase is likelier than usual.", "r²SCAN can choose the wrong magnetic order, or give one to a crystal that really has none."], "caution": "Some of these results are doubtful; see the notes after them.", "structure": {"cell": {"a": 6.758, "b": 6.86, "c": 6.988}, "sites": [["Ca", "2a", 0, 0, 0], ["Mn", "2d", 0, 0, 0.5], ["Pa", "4l", 0, 0.5, 0.2567], ["O", "4i", 0, 0.3196, 0], ["O", "4j", 0, 0.2848, 0.5], ["O", "8o", 0.1895, 0, 0.294]], "relaxed_in": "r²SCAN", "starting_structure": "a calculated one from the Alexandria database"}, "values": {"refractive_index_at_long_wavelengths": 2.23, "electronic_permittivity": 4.99, "refractive_index_at_589_nm": 2.34, "refractive_index_at_589_nm_by_polarisation": {"along a": 2.44, "along b": 2.22, "along c": 2.37}, "birefringence_at_long_wavelengths": 0.183, "birefringence_at_589_nm": 0.22, "abbe_number": 13, "onset_of_direct_absorption_at_1_per_μm_eV": 3.0, "onset_above_band_gap_eV": 0.09, "onset_of_direct_absorption_at_10_per_μm_eV": 3.41, "direct_absorption_at_589_nm_per_μm": 0, "efficiency_of_an_ideal_solar_cell_0.5_μm_thick_by_direct_absorption_percent": 4.3}, "ground_state": {"method": "r²SCAN", "program": "dft", "energy_above_hull_meV_per_atom": 185, "magnetic_order": "antiferromagnetic"}, "notes_on_the_results": {"notes": ["Every transition is moved up by 0.93 eV, which makes the least direct gap 2.99 eV, as in HSE06. The band gap in HSE06 is 2.91 eV, and without phonons nothing is absorbed between the two.", "The transition across r²SCAN's least direct gap is weak: its Kane energy 2|p|²/m is 0.07 eV, as a mean over polarisations (0.20 along a, 0.00 along b and 0.00 along c). The first transition at that point whose mean Kane energy is 1 eV or more lies 2.44 eV higher.", "Some polarisation reaches 1 per μm at 2.99 eV, and at 3.30 eV all of them do, a spread of 0.31 eV. By axis, it is first reached at 2.99 eV along a, 3.25 eV along b and 3.30 eV along c.", "Up to 10 eV, the mean ε₂, smoothed by 0.1 eV, has peaks of 6.4 at 5.3 eV and 5.1 at 6.4 eV.", "Sunlight (AM1.5G) offers 2.4 mA/cm² above the band gap of 2.91 eV, of which a film 500 nm thick on a mirror, with no reflection at its front, absorbs 1.8 by direct transitions. With only the radiative loss of a perfect absorber with that gap, a film's efficiency would be 4.3%.", "The order of its spins splits polarisations that the given structure makes alike, so the spread of the onsets is unsure, and the birefringence may owe something to that order.", "The remaining notes are on the crystal's structure and ground state.", "Without a U, the gap in r²SCAN of a compound with moments on an open d shell can be several times too narrow."]}, "run_times": {"this_property": ["HSE06 single point with band energies (24 atoms, 30 k-points, bands at 8 k-points, spin-polarised): 14 min on 16 vCPUs (Intel Xeon).", "r²SCAN single point with independent-particle optics, 2 runs (24 atoms, 128 k-points, spin-polarised): 62 s (1 k-point for the optics, 102 empty bands) and 26 min (139 empty bands, k·p interpolation between the k-points) on 16 vCPUs (Intel Xeon).", "Together these used 11 vCPU-hours."]}}